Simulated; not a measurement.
{"formula": "VW2Mn5B2", "space_group": "P4/mbm", "property": "relaxed structure and formation energy", "method": {"name": "r²SCAN", "program": "dft", "known_error": "On magnetic metals in our tests, it missed measured formation enthalpies by 0.08 eV per atom and volumes by 2% on average. Its competing phases and elements may have used any of our builds. Put on one zero, their energies agreed within 0.13 meV per atom in nine of ten, but about one magnetic run in fifty ended in another state."}, "notes": ["A learned potential took the relaxation's first steps, and DFT finished it. No distortion of lower symmetry was looked for, except any that an order of spins or orbitals brings, so the crystal may be unstable against one.", "The values with spin–orbit coupling rest on a further run, with no atom moved and the spins started along c. All the others leave it out.", "The hull is built from a list of measured and predicted phases of these elements, in the same method. Most of those were relaxed by a learned potential and then loosely by DFT, which in a few left the potential's cell as it was.", "In our tests the cohesive energies of 22 transition metals missed by 0.4 eV per atom on average, and a compound carries its elements' errors in proportion.", "The states at the Fermi level are averaged over about 0.1 eV.", "A label such as Mn1 counts that element's sites, in the structure's order.", "Our list of phases has no other structure of this formula, so none was compared.", "r²SCAN can give a metal moments that are too large, or that the real one lacks, and can choose the wrong order."], "values": {"formation_energy_eV_per_atom": -0.158, "energy_above_hull_meV_per_atom": 133, "cohesive_energy_eV_per_atom": 5.07, "band_gap_eV": 0.0, "states_at_fermi_level_per_eV_per_atom": 0.48, "unenhanced_sommerfeld_coefficient_mJ_per_K2_per_mol_of_atoms": 1.12, "density_g_per_cm3": 11.05, "volume_Å3_per_atom": 10.74, "magnetic_order": "ferrimagnetic", "kind_of_order_is_decided_in_this_method": true, "net_moment_μB_per_formula_unit": 2.87, "formation_energy_with_spin_orbit_eV_per_atom": -0.153, "band_gap_with_spin_orbit_eV": 0.0, "states_at_fermi_level_with_spin_orbit_per_eV_per_atom": 0.49, "dimensions_of_bonding": 3, "is_polar": false, "nearest_neighbours_Å": {"Mn–B": 2.07, "V–Mn": 2.42, "W–B": 2.46}, "neighbours": {"V": "8 Mn at 2.42 Å, 2 V at 2.91 Å and 4 W at 3.17 Å", "W": "3 B (1 at 2.46 and 2 at 2.61 Å), 10 Mn (2 at 2.59, 4 at 2.66 and 4 at 2.72 Å), 2 W at 2.91 Å and 2 V at 3.17 Å", "Mn1": "4 B at 2.07 Å, 6 Mn (4 at 2.52 and 2 at 2.91 Å) and 4 W at 2.59 Å", "Mn2": "2 B at 2.08 Å (89° apart), 2 V at 2.42 Å, 6 Mn at 2.52 to 2.91 Å and 4 W (2 at 2.66 and 2 at 2.72 Å)", "B": "6 Mn (2 at 2.07 and 4 at 2.08 Å) and 3 W (1 at 2.46 and 2 at 2.61 Å)"}, "lowest_mixture_of_other_formulas": [{"formula": "Mn", "share_of_atoms": 0.45}, {"formula": "W2MnB2", "space_group": "P4/mbm", "share_of_atoms": 0.25, "formation_energy_eV_per_atom": -0.431, "structure_is_from": "the Materials Project"}, {"formula": "VB", "space_group": "Cmcm", "share_of_atoms": 0.2, "formation_energy_eV_per_atom": -0.917, "structure_is_from": "the Materials Project"}, {"formula": "W", "share_of_atoms": 0.1}], "energy_above_that_mixture_meV_per_atom": 133}, "structure": {"cell": {"a": 8.599, "c": 2.905}, "sites": [["V", "2a", 0, 0, 0], ["W", "4g", 0.1763, 0.6763, 0], ["Mn", "2c", 0, 0.5, 0.5], ["Mn", "8j", 0.0675, 0.2143, 0.5], ["B", "4g", 0.3783, 0.8783, 0]], "relaxed_in": "r²SCAN", "before_relaxation": {"source": "a calculated one from the Alexandria database", "space_group": "P4/mbm", "cell": {"a": 8.631, "c": 2.917}, "sites": [["V", "2a", 0, 0, 0], ["W", "4g", 0.1769, 0.6769, 0], ["Mn", "2c", 0, 0.5, 0.5], ["Mn", "8j", 0.0671, 0.2142, 0.5], ["B", "4g", 0.3775, 0.8775, 0]]}}, "notes_on_the_results": {"notes": ["The formation energy is relative to bcc V, bcc W, antiferromagnetic δ-Mn (lower in r²SCAN than its usual form) and α-rhombohedral B."]}, "run_times": {"relaxation_and_ground_state": ["The learned potential PET-OMat, first guess at the structure, which DFT may not use (20 atoms): 8 s on 4 vCPUs (Intel Xeon).", "r²SCAN single point (20 atoms, 40 k-points, spin-polarised): 2.1 min on 4 vCPUs (Intel Xeon).", "r²SCAN single point, 8 runs (spin-polarised, light settings): from 41 s (20 atoms, 162 k-points) to 3.0 min (40 atoms, 128 k-points) on 16 vCPUs (Intel Xeon), summing to 17 min.", "r²SCAN single point, 4 runs (20 atoms, 224 k-points, spin-polarised, light settings): 4.6 to 9.7 min each on 32 vCPUs (Intel Xeon), summing to 27 min.", "r²SCAN relaxation, 4 runs (spin-polarised): from 39 s (20 atoms, 144 k-points, 8 steps) to 76 s (40 atoms, 90 k-points, 6 steps) on 16 vCPUs (Intel Xeon), summing to 3.3 min.", "r²SCAN single point (20 atoms, 224 k-points, light settings): 28 s on 4 vCPUs (Intel Xeon).", "r²SCAN single point, 55 runs (spin-polarised): from 14 s (20 atoms, 224 k-points, light settings) to 4.3 min (40 atoms, 128 k-points, light settings) on 16 vCPUs (Intel Xeon), summing to 39 min.", "r²SCAN single point with band energies (20 atoms, 384 k-points, bands at 133 k-points, spin-polarised): 47 s on 16 vCPUs (Intel Xeon).", "r²SCAN single point with density of states (20 atoms, 108 k-points, 864-point k-mesh for the density of states, spin-polarised): 44 s on 16 vCPUs (Intel Xeon).", "r²SCAN+SOC single point with density of states (20 atoms, 108 k-points, 864-point k-mesh for the density of states): 1.9 min on 16 vCPUs (Intel Xeon).", "Together these used 31 vCPU-hours."]}}